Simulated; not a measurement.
{"formula": "LiPt7", "space_group": "Fm-3m", "property": "plasma frequency and Fermi velocity", "method": {"name": "r²SCAN", "program": "The DFT code and BoltzTraP2 26.3.1", "known_error": "In our tests on 28 metals, its plasma frequencies missed the measured ones by 13% in the median and were mostly too high, most of all in the magnets Fe and FeSn, at 1.7 and 2.6 times the measured."}, "notes": ["BoltzTraP2 interpolated the bands from 413 irreducible k-points. The sums over the Fermi surface are at 300 K, without spin–orbit coupling. The plasma frequency is Drude's, unscreened. All electrons are taken to have one mean free path λ, which isn't calculated. Correlations that make electrons heavier are left out."], "structure": {"cell": {"a": 7.794}, "sites": [["Li", "4a", 0, 0, 0], ["Pt", "4b", 0.5, 0.5, 0.5], ["Pt", "24d", 0, 0.25, 0.25]], "relaxed_in": "r²SCAN", "starting_structure": "a measured one from the Crystallography Open Database"}, "values": {"plasma_frequency_eV": 6.71, "rms_fermi_velocity_1e5_m_per_s": 4.7, "resistivity_times_mean_free_path_1e-16_ohm_m2": 5.62}, "ground_state": {"method": "r²SCAN", "program": "dft", "energy_above_hull_meV_per_atom": 0, "magnetic_order": "none"}, "notes_on_the_results": {"notes": ["On their own k-mesh, these sums have 1.15 states per eV and atom at the Fermi level."]}, "run_times": {"this_property": ["r²SCAN single point with band energies, 3 runs (8 atoms, 7×7×7 k-mesh): from 8 s (bands at 35 k-points) to 21 s (bands at 165 k-points) on 4 vCPUs (AMD EPYC), summing to 39 s.", "r²SCAN single point with band energies, 4 runs (8 atoms, 7×7×7 k-mesh): from 8 s to 10 s (both of those: bands at 320 k-points) on 16 vCPUs (AMD EPYC), summing to 36 s.", "BoltzTraP2, band interpolation and Boltzmann transport, 4 runs (8 atoms, 15 bands): from 21 s (72 irreducible k-points) to 36 s (413 irreducible k-points) on 4 vCPUs (AMD EPYC), summing to 1.8 min.", "Together these used 19 vCPU-minutes."]}}